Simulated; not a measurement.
{"film": "amorphous In–Ga–Zn oxide (In:Ga:Zn = 1:1:4)", "defect": "one added H", "method": "Plane-wave PAW DFT in VASP 6.6.1, with the potentials In_d, Ga_d_GW, Zn, O and H, at 450 eV, in a periodic amorphous cell of about 72 metal atoms, made self-consistent at the one k-point (¼, ¼, ¼). Each run begins with a rough one in PBEsol, which in a charged cell gives a BRMIX warning, as it starts from neutral atoms. Every run is a single point at a structure that r²SCAN relaxed in our DFT code, in a cell that a learned potential had quenched. A defect's structure is a minimum from a search about one site. It needn't be the lowest there, nor its charge the stable one. The cell has one defect for about 100 O, and a uniform background cancels any charge. Its O are matched to the perfect film's by the least movement, which also names any vacant site, and a distance from the defect is from the nearest of that site and its H. r²SCAN and LAK are meta-GGAs, and HSE06 is a screened hybrid. A shift is a core electron's binding energy, as XPS sees it, less its element's mean in the perfect cell. An initial-state shift has no hole, and is that of the depth of r²SCAN's 1s level, for the metals too. A shift with the hole comes from the cost in total energy of taking an electron from one atom's O 1s, In 3d, Ga 2p or Zn 2p shell and out of the cell, while the valence electrons relax, without spin, and the atoms and the other core electrons are held. That cost less the 1s level's depth is set against its mean over eight O, or two atoms of that metal, drawn at random from the perfect cell, and the difference is added to the initial-state shift. A defect's cell is aligned with the perfect one on the levels of the half of the atoms that lie furthest from the defect. The atoms described are any hydroxyl's O, the nearest metal to any H on metal and, where electrons are trapped, the nearby metal or pair of metals whose spheres gain most s electrons in r²SCAN. Beside an H, those must also match the metals that hold the electrons in our DFT code. If that leaves no O or no metal, the most changed one is added, which is that within 4 Å whose 1s level the defect moves most, up or down. In, Ga and Zn count as bonded to O within 2.65, 2.35 and 2.5 Å, and to H within 2.45, 2.2 and 2.25, and H to O within 1.3.", "film's_making": "The film is modelled by 6 cubic, periodic and stoichiometric cells of 156 atoms, with no surface and no hydrogen of their own. A learned potential cooled each from a melt, at 10 K/ps from 1,900 to 700 K, at no pressure. 2 more of this film's cells were dropped for beginning to crystallise. r²SCAN relaxed the cells to zero pressure, though a cube keeps a shear stress of about 1 GPa, and aged them: it put a vacancy (neutral, and +2) or a proton at each O, or a hydride beside each metal atom, relaxed, undid that and relaxed again, and kept any form that was over 0.04 eV lower with no O–O or metal–metal bond. A wider search can still find lower ones. A sputtered or ALD film isn't made so, and its structure may differ.", "known_errors": "An initial-state shift can have the wrong sign beside a defect: in our first 450 or so defects, r²SCAN's hole added 0.4 to 1.0 eV at a hydroxyl, and took 0.3 to 1.0 eV from a metal with trapped electrons, 0.2 ± 0.1 from a hydride's metal and 0.1 ± 0.2 from an O beside a vacancy. Beside a charged defect that was alone, with no free carriers, the shifts would be roughly 0.2 eV higher for each positive charge and lower for each negative one, which can be 100% of them, and that isn't added. The few drawn atoms leave the zero of the shifts with a hole unsure by about 0.04 eV, or 8% of a shift of 0.5 eV. In five defects' cells, a cutoff of 600 eV or four k-points moved r²SCAN's shifts by at most 0.01 eV, or 2% of their mean size. Between gases, such shifts were within about 5% of those of PySCF with all electrons, though each metal had only two or three gases. No larger cell was tried, and no second code has repeated a film.", "lab_check": "Against hydroxyls' measured O 1s shifts in eight crystalline hydroxides and oxyhydroxides, r²SCAN's were 14% (0.16 eV) off on average, mostly too small, which passes our bar of 25%. LAK's and HSE06's were 12% off. In amorphous InGaZnO₄, ZnGa₂O₄ and ZnAl₂O₄, seven separations of O 1s from a metal's line, less the same in that metal's own oxide, were 92% (0.23 eV) off in r²SCAN, which misses that bar, though the sources themselves scatter by 0.1 to 0.3 eV. The shifts of metal–metal bonds in GaSe and InSe had the right sign and were 33% too small, but are too few for a test. No shift at a vacancy or a hydride was checked.", "series": "XPS shifts: added H atoms in amorphous In–Ga–Zn oxide (In:Ga:Zn = 1:1:4)", "cell": {"name": "cell 5, site 79", "atoms_with_no_defect": "In12 Ga12 Zn48 O84", "side_Å": 12.55, "film's_density_g/cm³": 5.7}, "charge": "−1", "hydrogen_is": "a hydroxyl", "atoms_within_4_Å_of_the_defect_or_described_below,_by_their_numbers_in_this_cell,_xyz_in_Å": "H 156: 0.00 0.00 0.00; O 109: -0.96 0.05 -0.09; Zn 31: -1.70 1.42 1.22; Zn 52: -1.56 -1.04 -1.89; Zn 42: -2.17 -1.48 0.85; O 143: -0.23 -1.93 1.99; Zn 44: 0.51 -2.72 0.32; O 133: 2.18 -1.86 -0.09; O 134: -1.12 -2.58 -0.66; Ga 14: 0.72 -0.62 2.80; O 125: -1.05 2.77 -0.08; O 137: -0.90 0.42 -2.96; Zn 27: -1.25 2.10 -1.96; In 9: 1.57 1.86 2.40; O 79: -2.86 0.00 2.00; Zn 60: 3.24 -0.88 1.23; O 136: -3.37 -1.11 -1.06; Zn 43: 2.47 -2.05 -2.04; Zn 56: 0.86 0.59 -3.68; O 117: 2.19 3.20 0.87", "about_this_form": ["A wider search in r²SCAN has since found a lower form at this site and charge.", "Its H is bonded as at charge +1, and metals nearby trap the two further electrons. Except in Ga-rich films with no In, such forms nearly always lie over their site's form at +1 in HSE06, even with the Fermi level at the conduction edge."], "atoms": [{"line": "O 1s of atom 109", "is": "a hydroxyl's O", "neighbours_(and_how_many_O_each_metal_has)": "Zn at 2.04 Å (4 O), Zn at 2.16 Å (6 O), Zn at 2.19 Å (4 O); H at 0.964 Å", "from_the_defect_Å": 0.96, "in_the_perfect_film": "Ga at 1.86 Å (4 O), Zn at 2.01 Å (4 O), In at 2.03 Å (4 O)", "moved_from_there_Å": 2.46, "initial-state_shift_in_r²SCAN_eV": 0.19, "of_which_the_change_from_the_perfect_film_eV": -0.03, "shift_with_the_hole_eV": {"r²SCAN": 0.85, "LAK": 0.95, "HSE06": 0.86}}, {"line": "In 3d of atom 9", "is": "a metal with a share of the trapped electrons", "neighbours": "O at 2.13, 2.13 and 2.18 Å; nearest metal Ga at 2.65 Å", "from_the_defect_Å": 3.42, "in_the_perfect_film": "O at 2.03, 2.05, 2.09 and 2.10 Å; nearest metal Zn at 2.99 Å", "moved_from_there_Å": 0.37, "s_electrons_gained_in_r²SCAN": 0.14, "initial-state_shift_in_r²SCAN_eV": 0.62, "of_which_the_change_from_the_perfect_film_eV": 0.09, "shift_with_the_hole_eV": {"r²SCAN": 0.13, "LAK": 0.14, "HSE06": 0.13}}, {"line": "Ga 2p of atom 14", "is": "a metal with a share of the trapped electrons", "neighbours": "O at 1.81, 1.84 and 1.87 Å; nearest metal In at 2.65 Å", "from_the_defect_Å": 2.96, "in_the_perfect_film": "O at 1.79, 1.84, 1.86 and 1.86 Å; nearest metal Zn at 3.05 Å", "moved_from_there_Å": 0.16, "s_electrons_gained_in_r²SCAN": 0.05, "initial-state_shift_in_r²SCAN_eV": 0.51, "of_which_the_change_from_the_perfect_film_eV": 0.53, "shift_with_the_hole_eV": {"r²SCAN": 0.0, "LAK": -0.05, "HSE06": 0.02}}], "other_atoms_within_4_Å": {"columns": "the atom (and its neighbours), its distance from the defect in Å, its initial-state shift in r²SCAN, and the change in that from the perfect film, in eV", "rows": ["Zn 31 (4 O) 2.53 0.38 0.48", "Zn 52 (4 O, was 5 O) 2.67 0.23 0.11", "Zn 42 (6 O, was 5 O) 2.76 -0.48 -0.16", "O 143 (GaZn3) 2.78 0.08 0.22", "Zn 44 (4 O) 2.78 -0.09 0.10", "O 133 (InZn3) 2.87 -0.09 0.06", "O 134 (GaZn3) 2.89 0.13 -0.01", "O 125 (InZn3) 2.97 0.17 -0.12", "O 137 (Zn4) 3.12 0.19 -0.02", "Zn 27 (4 O) 3.14 -0.03 0.01", "O 79 (Zn4, was Zn3) 3.49 -0.46 0.16", "Zn 60 (4 O) 3.58 0.25 0.11", "O 136 (GaZn3) 3.70 -0.04 0.04", "Zn 43 (5 O) 3.80 -0.18 0.03", "Zn 56 (4 O) 3.82 -0.04 -0.01", "O 117 (In2Zn2) 3.97 0.57 -0.23"]}, "initial-state_shifts_in_r²SCAN_of_the_cell's_83_O_other_than_a_hydroxyl's": {"mean_change_from_the_perfect_film_of_the_8_within_4_Å_eV": 0.01, "greatest_eV": {"here": 0.81, "at_the_same_sites_in_the_perfect_film": 0.85}, "number_over_+0.8_eV": {"here": 1, "at_the_same_sites_in_the_perfect_film": 1}}, "rough_addition_to_the_shifts_beside_the_defect_if_it_were_alone,_with_no_background_or_free_carriers,_as_a_point_charge_in_the_film's_calculated_static_permittivity_eV": -0.22, "mean_seconds_for_one_hole_on_16_vCPUs,_with_the_last_two_starting_from_r²SCAN's_orbitals": {"the start in PBEsol": 267, "r²SCAN": 489, "LAK": 492, "HSE06": 2801}, "run_times": ["r²SCAN ground state, with core levels and field gradients, in VASP, 2 runs (156 to 157 atoms): 515 to 602 s each on 16 vCPUs (AMD EPYC).", "single points with a core hole in r²SCAN, then LAK, then HSE06, in VASP, 3 runs (157 atoms): 3,071 to 5,618 s each on 16 vCPUs (AMD EPYC, Intel Xeon).", "LAK ground state, with core levels and field gradients, in VASP (157 atoms): 603 s on 16 vCPUs (AMD EPYC).", "HSE06 ground state, with core levels and field gradients, in VASP (157 atoms): 2,972 s on 16 vCPUs (Intel Xeon)."]}